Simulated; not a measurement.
{"formula": "ZrS2", "space_group": "P-3m1", "property": "doping limits", "method": {"name": "r²SCAN+rVV10 supercells of the charged native defects, at one k-point, corrected for their size, and set against HSE06's band edges", "program": "VASP 6.6.1, with our DFT code for the band edges and the permittivity, and pydefect 0.10.1 for the correction", "known_error": "Where two crystals' limits differed by 0.75 eV or more, the one with the lower value had reached the higher measured carrier density in 26 of 26 p-type pairs, mostly against three oxides, and 36 of 47 n-type ones, and in wide gaps the limits can be too hopeful by 0.7 eV or more."}, "notes": ["The limits are from vacancies of Zr and S; interstitial Zr and S; the antisites S on Zr and Zr on S. Net charges are in brackets, with any spin. With its electrons paired, each is taken at its usual charges, or, if it has none, at growing charges of both signs, up to one that is too great for it, and beyond 4 only as far as its ions' full charges lead. Unpaired electrons are tried where one of those states has a level for them. A listed state needn't be the defect's stable one anywhere in the gap, and at a high charge may include carriers that the host traps beside it. The supercell has 54 atoms, and its images lie 11.0 Å apart. There, at one mean-value k-point, away from Γ, VASP relaxed 38 defect structures with PBEsol, and then, with r²SCAN+rVV10, each defect's best at each charge that it held. A relaxation stops, often at its first step in the second functional, once it is predicted to gain under 4 meV more in the first or 8 meV in the second, and that gain is counted. One that runs out of steps may have up to 50 meV left. The size correction (after Kumagai and Oba) uses a static permittivity of 6 to 43 by axis.", "A limit is the Fermi level at which the first of these native defects costs nothing, and says nothing of whether a dopant dissolves or is shallow.", "The remaining notes are on the crystal's structure and ground state.", "A crystal with this formula and space group has been made, but this one began from another, predicted structure, and needn't have the same arrangement of atoms.", "The gap in r²SCAN+rVV10 is typically 20 to 30% too narrow, by our tests."], "caution": "Some of these results are doubtful; see the notes after them.", "structure": {"cell": {"a": 3.674, "c": 5.862}, "sites": [["Zr", "1a", 0, 0, 0], ["S", "2d", "1/3", "2/3", 0.2461]], "relaxed_in": "r²SCAN+rVV10", "starting_structure": "a guess, made by putting other elements into another crystal's structure, and relaxing or resizing it with learned potentials"}, "values": {"host_band_gap_eV": 1.68, "p_type_limit_above_valence_band_eV": null, "n_type_limit_below_conduction_band_eV": -0.9, "growth_for_these_limits": "the best for each doping"}, "ground_state": {"method": "r²SCAN+rVV10", "program": "our DFT code", "energy_above_hull_meV_per_atom": 0, "magnetic_order": "none"}, "notes_on_the_results": {"notes": ["Aligned by the mean electrostatic potential, HSE06's valence-band top lies 0.31 eV below r²SCAN+rVV10's, and its conduction-band bottom 0.20 eV above r²SCAN+rVV10's, whose gap is 1.17 eV with the supercell's settings. The chemical potentials are bounded by the crystal's competing phases, calculated in our DFT code with r²SCAN+rVV10 at 0 K. Any lower form of its own formula is ignored.", "p-type limit: not settled, since the whole cell rearranged around one form of Zr on S (6+), which might pin first. The structures that did settle put it at 0.92 eV or more, counted from the valence-band top into the gap. With the Fermi level at that value, interstitial Zr (4+) costs nothing. This is with chemical potentials, counted from the elements at 0 K, of −4.65 eV for Zr and −0.37 eV for S, in equilibrium with solid ZrS₃ from the Materials Project.", "In that growth, with the Fermi level at the valence-band top, the formation energies, in the order in which the donors would pin it, are −3.68 eV for interstitial Zr (4+), −2.02 eV for interstitial Zr (3+, spin 1/2), −1.83 eV for Zr on S (6+), −0.88 eV for Zr on S (5+, spin 1/2), 0.64 eV for the S vacancy (2+), 2.03 eV for the S vacancy (+, spin 1/2) and 4.37 eV for Zr on S (2+). For a lower form of Zr on S (2+) and Zr on S (4+) there is only a rough estimate from PBEsol, by which each would pin the Fermi level later. Interstitial Zr (4+) has 6 S at 2.56 Å.", "n-type limit: −0.90 eV, counted from the conduction-band bottom into the gap, and so inside the band. Only with the Fermi level there would the Zr vacancy (4−) cost nothing. This is in the growth that favours n-type doping most, with chemical potentials, counted from the elements at 0 K, of −2.79 eV for Zr and −1.30 eV for S, in equilibrium with solid Zr₅S₈ (structure by analogy). The limit depends on how stable solid Zr₅S₈ really is, for which only a predicted structure was used.", "In that growth, with the Fermi level at the conduction-band bottom, the formation energies, in the order in which the acceptors would pin it, are 3.61 eV for the Zr vacancy (4−), 2.35 eV for interstitial S (2−), 4.30 eV for the Zr vacancy (3−, spin 1/2), 5.02 eV for the Zr vacancy (2−, spin 1), 3.08 eV for interstitial S (−, spin 1/2) and 6.06 eV for the Zr vacancy (−, spin 3/2). Around the Zr vacancy (4−), its 6 nearest S (at first 2.57 Å away) move about 0.1 Å outwards.", "S on Zr (2+) and S on Zr (+) are left out, since each doesn't hold that charge here, and takes electrons from the valence band or from distant atoms. Zr on S (3+), the S vacancy (2−), the S vacancy (−), S on Zr (2−), S on Zr (−), Zr on S (2−) and Zr on S (−) are left out, since each doesn't hold that charge here, and gives electrons to the conduction band or to distant atoms. Whether a defect holds a charge was tested only in PBEsol or r²SCAN, so a state that is left out might be held with the Fermi level between r²SCAN's band edge and HSE06's. The n-type limit lies beyond r²SCAN's own band edge, so such a state could pin the Fermi level sooner. A hole or an electron in a wide orbital that is made of a band's own states is taken to move with that band's edge from r²SCAN to HSE06. The formation energies above include that change, which is 0.20 eV for the S vacancy (+, spin 1/2), 0.20 eV for interstitial Zr (3+, spin 1/2) and 0.40 eV for Zr on S (2+). Far inside a band, a charge state that wasn't calculated can form first. So may one that the defect doesn't hold at the band's edge. Such a limit can therefore be too hopeful, by up to about 1 eV.", "The remaining notes are on the crystal's structure and ground state.", "The crystal's relaxation began in space group P-3m1 with 9 atoms in the primitive cell, and ended within 0.03 Å of a smaller cell in that group."]}, "run_times": {"this_property": ["Our DFT code, r²SCAN single point, 2 runs (3 atoms): 3 s (144 k-points) and 4 s (700 k-points) on 4 vCPUs (AMD EPYC).", "Our DFT code, r²SCAN single point with band energies, 2 runs (3 atoms, 144 k-points): 4 s (bands at 41 k-points) and 6 s (bands at 127 k-points) on 4 vCPUs (AMD EPYC).", "Our DFT code, HSE06 single point with band energies (3 atoms, 288 k-points, bands at 3 k-points): 15 s on 16 vCPUs (Intel Xeon).", "Our DFT code, r²SCAN single point with band energies (3 atoms, 288 k-points, bands at 4 k-points): 4 s on 4 vCPUs (Intel Xeon).", "Our DFT code, r²SCAN DFPT Γ-point phonons, permittivity and Born charges with their ground state (3 atoms, 288 k-points, further k-points of its own for the field's response): 17 s on 4 vCPUs (Intel Xeon).", "pydefect, finite-size charge corrections, 53 runs: 2 to 4 s each on 4 vCPUs, summing to 2.1 min.", "Its runs, timed or not, include those on the perfect crystal, and any on an element, but not those behind its hull of competing phases."]}}